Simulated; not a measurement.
{"formula": "Rh2TaGe", "space_group": "I4/mmm", "property": "electric field gradients and quadrupole couplings", "method": {"name": "r²SCAN", "program": "dft", "known_error": "In our tests on 74 crystals, 83 quadrupole couplings of various elements lay typically 10% from the measured ones, and within 25% four times in five, though small ones can be far off."}, "notes": ["The gradients are for atoms at rest. Vzz is the tensor's principal value of largest size. A coupling is the size of eQVzz/h, for the isotope's tabulated quadrupole moment Q (Stone, IAEA, INDC(NDS)-0833, 2021).", "Spin–orbit coupling is left out, which can move the gradients at and beside Ta. In our tests it moved some heavy elements' by next to nothing, and Bi's in Bi₂Se₃ by over half."], "caution": "Some of these results are doubtful; see the notes after them.", "values": {"sites": {"Rh": {"Vzz_1e21_V_per_m2": 1.19, "asymmetry": 0.0}, "Ta": {"Vzz_1e21_V_per_m2": -4.96, "asymmetry": 0.0, "isotope": "181Ta", "quadrupole_coupling_size_MHz": 381, "highest_NQR_line_MHz": 81.5}, "Ge": {"Vzz_1e21_V_per_m2": 8.91, "asymmetry": 0.0, "Vzz_axis": "along c", "isotope": "73Ge", "quadrupole_coupling_size_MHz": 42.2, "highest_NQR_line_MHz": 7.04}}}, "structure": {"cell": {"a": 3.911, "c": 7.69}, "sites": [["Rh", "4d", 0, 0.5, 0.25], ["Ta", "2a", 0, 0, 0], ["Ge", "2b", 0, 0, 0.5]], "relaxed_in": "r²SCAN", "starting_structure": "a calculated one from the Alexandria database"}, "ground_state": {"method": "r²SCAN", "program": "dft", "energy_above_hull_meV_per_atom": 70, "magnetic_order": "none"}, "notes_on_the_results": {"notes": ["By Löwdin's projections, Ge's p orbital along the axis of Vzz holds 0.96 electrons, and the two across it 1.05 each on average. These counts move charge from anions to cations, so they compare only between sites with like neighbours, and to about 0.03 electron. In our tests an imbalance of under 0.2 electron followed the gradient poorly.", "At Rh and Ta, a coarser mesh of k-points may change the gradient by up to a quarter, or by 0.04 × 10²¹ V/m² where it is small."]}, "run_times": {"this_property": ["r²SCAN single point with electric field gradients (4 atoms, 18,000 k-points): 20 s on 16 vCPUs (AMD EPYC).", "r²SCAN single point with electric field gradients (4 atoms, 6,615 k-points): 33 s on 4 vCPUs (AMD EPYC).", "r²SCAN single point (4 atoms, 3,456 k-points): 19 s on 4 vCPUs (AMD EPYC).", "Together these used 8.8 vCPU-minutes."]}}